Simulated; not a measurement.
{"formula": "Ba3Bi2RuO9", "space_group": "P-3c1", "property": "Mössbauer parameters", "of": {"nucleus": "99Ru"}, "method": {"name": "r²SCAN", "program": "dft", "known_error": "In our tests its isomer shifts missed 11 measured ones by 0.06 mm/s on average, of a range of 1.9."}, "notes": ["The parameters are for atoms at rest. Velocities are for the γ ray of 89.4 keV. The coupling is eQVzz, for the excited level's tabulated quadrupole moment Q of +231 mb (Stone, IAEA, INDC(NDS)-0833, 2021).", "The hyperfine field rests on the calculated magnetic order, leaves out its orbital and dipolar parts, which can be as large, and isn't given as a value. In our tests on two oxides, with parallel spins, it was 0.9 and 2.9 times the measured one.", "The isomer shift is against Ru metal, from the density at the nucleus by a straight line that is fitted to the measured shifts of 11 sites. Four of those are complex ions, which we calculated in salts of our own choice. We haven't compared this nucleus's calculated couplings with measured ones.", "Spin–orbit coupling is left out, which can move the gradients at and beside Bi. In our tests it moved some heavy elements' by next to nothing, and Bi's in Bi₂Se₃ by over half.", "The gradients are those of the magnetic state, whose order, uneven filling of the orbitals or slight distortion can give a site a gradient or an asymmetry that the structure's symmetry forbids.", "The gradient at Ru depends on how its open d shell is filled, which spin–orbit coupling, left out here, can change. In our tests on four salts of Fe with nearly degenerate d orbitals, the splittings were mostly 1.6 to 3 times too large.", "The remaining notes are on the crystal's structure and ground state.", "A non-collinear magnetic order, of which none was calculated, may be lower.", "Without a U, r²SCAN can turn an insulating oxide or halide with moments into a metal.", "The magnetic orders were compared without spin–orbit coupling, which is strong on Ru, and can change which is lowest.", "r²SCAN can give a metal moments that are too large, or that the real one lacks, and can choose the wrong order."], "caution": "Some of these results are doubtful; see the notes after them.", "values": {"sites": {"Ru": {"isomer_shift_mm_per_s": -0.05, "quadrupole_coupling_mm_per_s": 0.07, "contact_hyperfine_field_T": null}}}, "structure": {"cell": {"a": 6.08, "c": 14.704}, "sites": [["Ba", "2a", 0, 0, 0.25], ["Ba", "4d", "1/3", "2/3", 0.0805], ["Bi", "4d", "1/3", "2/3", 0.3362], ["Ru", "2b", 0, 0, 0], ["O", "6f", 0.4565, 0, 0.25], ["O", "12g", 0.1011, 0.303, 0.9237]], "relaxed_in": "r²SCAN", "starting_structure": "a calculated one from the Open Quantum Materials Database"}, "ground_state": {"method": "r²SCAN", "program": "dft", "energy_above_hull_meV_per_atom": 20, "magnetic_order": "antiferromagnetic"}, "notes_on_the_results": {"notes": ["At Ru, a coarser mesh of k-points changes the quadrupole coupling by 0.02 mm/s.", "So its gradient, in 10²¹ V/m², isn't given as a value: Vzz = +0.96 along c and η = 0.04.", "At Ru the calculation gives a contact hyperfine field of size 50.4 T.", "By Löwdin's projections, Ru's d orbitals hold 5.97 electrons, and dxy + dx²−y² − (dxz + dyz)/2 − dz² is −0.01, with z along the axis of Vzz. These counts move charge from anions to cations, so they compare only between sites with like neighbours, and to about 0.03 electron. A positive imbalance makes Vzz more positive, but uneven p orbitals, which aren't counted, often outweigh it.", "The remaining notes are on the crystal's structure and ground state.", "Another structure of this formula, one from the Materials Project in space group P-1, lies 18 meV per atom below the crystal."]}, "run_times": {"this_property": ["r²SCAN single point with electric field gradients, 2 runs (60 atoms, spin-polarised): 2.3 min (60 k-points) and 5.6 min (120 k-points) on 16 vCPUs (AMD EPYC).", "r²SCAN single point (60 atoms, 128 k-points, spin-polarised): 13 min on 16 vCPUs (Intel Xeon).", "Together these used 5.6 vCPU-hours."]}}